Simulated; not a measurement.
{"formula": "SnGeS2", "space_group": "Pmn2_1", "property": "electric field gradients and quadrupole couplings", "method": {"name": "r²SCAN+rVV10", "program": "dft", "known_error": "In our tests on 74 crystals, 83 quadrupole couplings of various elements lay typically 10% from the measured ones, and within 25% four times in five, though small ones can be far off."}, "notes": ["The gradients are for atoms at rest. Vzz is the tensor's principal value of largest size. A coupling is the size of eQVzz/h, for the isotope's tabulated quadrupole moment Q (Stone, IAEA, INDC(NDS)-0833, 2021). A site's number counts its element's sites in the structure's order.", "Spin–orbit coupling is left out, which can move the gradients at and beside Sn. In our tests it moved some heavy elements' by next to nothing, and Bi's in Bi₂Se₃ by over half."], "caution": "The crystal's structure or ground state is in some doubt; see the notes after the results.", "structure": {"cell": {"a": 3.787, "b": 10.806, "c": 4.441}, "sites": [["Sn", "2a", 0, 0.1382, 0], ["Ge", "2a", 0, 0.6217, 0.242], ["S", "2a", 0, 0.4054, 0.3924], ["S", "2a", 0, 0.8975, 0.8962]], "relaxed_in": "r²SCAN+rVV10", "starting_structure": "a calculated one from the Open Quantum Materials Database"}, "values": {"sites": {"Sn": {"Vzz_1e21_V_per_m2": -14.0, "asymmetry": 0.36}, "Ge": {"Vzz_1e21_V_per_m2": -8.57, "asymmetry": 0.2, "isotope": "73Ge", "quadrupole_coupling_size_MHz": 40.6, "highest_NQR_line_MHz": 6.75}, "S1": {"Vzz_1e21_V_per_m2": -6.71, "asymmetry": 0.14, "Vzz_axis": "at 60° to its shortest bond (to Ge)", "isotope": "33S", "quadrupole_coupling_size_MHz": 11.3, "highest_NQR_line_MHz": 5.65}, "S2": {"Vzz_1e21_V_per_m2": -3.6, "asymmetry": 0.45, "Vzz_axis": "at 73° to its shortest bond (to Sn)", "isotope": "33S", "quadrupole_coupling_size_MHz": 6.04, "highest_NQR_line_MHz": 3.12}}}, "ground_state": {"method": "r²SCAN+rVV10", "program": "dft", "energy_above_hull_meV_per_atom": 24, "magnetic_order": "none"}, "notes_on_the_results": {"notes": ["By Löwdin's projections, S1's p orbital along the axis of Vzz holds 1.63 electrons, and the two across it 1.42 each on average; S2's p orbital along the axis of Vzz holds 1.62 electrons, and the two across it 1.50 each on average. These counts move charge from anions to cations, so they compare only between sites with like neighbours, and to about 0.03 electron. In our tests such counts followed large changes of a gradient, but not always those of about 10%.", "The remaining notes are on the crystal's structure and ground state.", "At its size, the gap in r²SCAN+rVV10 is typically 20 to 40% too narrow, by our tests, and can be under half the real one."]}, "run_times": {"this_property": ["r²SCAN+rVV10 single point with electric field gradients (8 atoms, 210 k-points): 21 s on 4 vCPUs (AMD EPYC).", "r²SCAN+rVV10 single point (8 atoms, 210 k-points): 25 s on 4 vCPUs (AMD EPYC).", "Together these used 3.1 vCPU-minutes."]}}